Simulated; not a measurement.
{"material": "P6₃/mmc Zr₂InN(0001) on C2/m CuAl(11-2)", "family": "joints between two conductors", "design": {"substrate": "CuAl", "film": "Zr2InN", "fit": 1}, "method": "One abrupt interface between two stoichiometric slabs in vacuum, at 0 K, with the film strained to the substrate. Indices are on the axes of each space group's standard setting. Each crystal was relaxed beforehand in r²SCAN+rVV10 in VASP. The learned potential PET-MAD ranked its faces and endings, and with D3 chose the arrangement, and but for magnetic metals and some other magnets set the film's thinning and inner displacements and each slab's far face, which DFT holds as they are. r²SCAN+rVV10 in our DFT code (PAW, 480 eV, dipole correction) relaxed up to 6 Å on each side of the interface, and the same atoms of each slab alone, for up to three pairs of endings. The values are those of the pair with the highest work of separation less the cost of its two cuts, which is the potential's less what the bare slabs gain in DFT.", "check_against_measurements": {"summary": "The works were compared with published values for 30 pairs. The 6 pairs of solid elements, whose values rest on estimated surface energies, were 0.27 J/m² off (root mean square), but the 24 of a metal on a carbide, nitride or boride, mostly measured as liquid drops and then raised by 28% (the median by which the solid metals' calculated surface energies exceed their liquids' measured surface tensions), were 1.3 J/m² too high on average, and their differences hardly beat predicting none (1.15 against 1.26 J/m²). The work functions of 41 faces, nearly all of elements, were 0.31 eV off, and 0.11 eV too low on average. Works between other compounds, and the distance, are unchecked. About a fifth of the library was added after this comparison: most of its magnets, ordered alloys and semimetals, every crystal of over 24 atoms, and those with Pr, Nd or a noble gas.", "properties": {"work of separation": {"bar": "missed, with an error in a change of 1.18 J/m², against a bar of 0.45 and 1.44 for predicting no change", "least_change_taken_as_resolved": "1.45 J/m²"}, "contact potential": {"bar": "missed, with an error in a change of 0.41 eV, against a bar of 0.30 and 0.82 for predicting no change", "least_change_taken_as_resolved": "0.45 eV"}}}, "warnings": ["Nothing tests how far the two crystals would react in time, or whether this interface could be grown. Other faces, endings or oxygen contents can give very different values."], "substrate": {"formula": "CuAl", "space_group": "C2/m", "lattice_lengths_A": [11.932, 4.062, 6.834], "face": "(11-2)", "cells_in_the_ending": 1, "outer_planes_before_relaxing": "CuAl, CuAl₂ at 0.6 Å, CuAl at 0.9 Å, CuAl at 1.4 Å", "on_the_relaxed_bare_face": "each element's outermost atom lies at a depth of 0.0 Å for Cu and 0.3 Å for Al", "bare_work_function_eV": 4.4}, "film": {"formula": "Zr2InN", "space_group": "P6_3/mmc", "lattice_lengths_A": [3.285, 3.285, 14.876], "face": "(0001)", "cells_in_the_ending": 1, "outer_planes_before_relaxing": "Zr, N at 1.3 Å, Zr at 2.5 Å", "on_the_relaxed_bare_face": "each element's outermost atom lies at a depth of 0.0 Å for Zr, 1.3 Å for N and 5.0 Å for In", "note": "The lattice lengths are the unstrained crystal's, and the bare levels the strained film's.", "bare_work_function_eV": 4.57}, "fit": "12 cells of Zr₂InN(0001) on 2 of CuAl(11-2), with [11-20] along [1-10], in 107.6 Å² and 196 atoms; the film is strained by +0.0% and −4.1% in the plane and +1.5% along its normal", "values": {"work_of_separation_J_per_m2": 3.67, "shortest_distance_across_A": 2.62, "contact_potential_eV": 0.18}, "standard_errors": {}, "definitions": {"work_of_separation_J_per_m2": "The energy to part the interface into two relaxed slabs, with the film still strained.", "shortest_distance_across_A": "The shortest distance between an atom of the substrate and one of the film.", "contact_potential_eV": "The film's work function less the substrate's, on the bare faces that join."}, "search": ["the learned potential PET-MAD, with D3's dispersion, relaxed 96 placings of 6 pairs of endings, and has a work of separation of 3.64 J/m² for this one", "CuAl ends, before relaxing and in one cell of its face, in CuAl, CuAl₂ at 0.6 Å, CuAl at 0.9 Å, CuAl at 1.4 Å", "Zr₂InN ends, before relaxing and in one cell of its face, in Zr, N at 1.3 Å, Zr at 2.5 Å"], "other_endings": ["in the same DFT with CuAl ending in Cu, Cu at 0.6 Å, CuAl at 1.1 Å, CuAl₂ at 1.7 Å, which ranks 0.36 J/m² behind: contact potential +0.32 eV and work of separation 3.46 J/m², with a bare work function of 4.25 eV for CuAl and Zr–Cu nearest across (its joined cell's furthest atom, of Cu, moved 1.19 Å)", "in the same DFT with CuAl ending in Cu, CuAl at 0.6 Å, CuAl₂ at 1.1 Å, CuAl at 1.5 Å and Zr₂InN ending in In, Zr at 2.5 Å, which ranks 1.73 J/m² behind: contact potential −0.29 eV and work of separation 1.97 J/m², with a bare work function of 4.39 eV for CuAl, a bare work function of 4.10 eV for Zr₂InN and In–Cu nearest across (its joined cell's furthest atom, of Al, moved 0.41 Å)"], "bonding": "shortest distance across 2.62 Å (Zr–Cu, the film's atom first); contacts within 1.17 times their covalent radii and 0.7 Å of both atoms' shortest: Zr–Cu 14.9 per nm² at 2.62–3.34 Å, Zr–Al 23.2 per nm² at 2.76–3.37 Å", "structure": {"cell_A": [[6.302, 0.0, 0.0], [0.02, 17.072, 0.0], [0.0, 0.0, 40.32]], "symbols": "Cu Cu Al Al Cu Al Cu Al Al Cu Cu Cu Al Al Cu Al Cu Al Al Cu Cu Cu Al Al Cu Al Cu Al Al Cu Cu Cu Al Al Cu Al Cu Al Al Cu Cu Cu Al Al Cu Al Cu Al Al Cu Cu Cu Al Al Cu Al Cu Al Al Cu Cu Cu Al Al Cu Al Cu Al Al Cu Cu Cu Al Al Cu Al Cu Al Al Cu Cu Cu Al Al Cu Al Cu Al Al Cu Cu Cu Al Al Cu Al Cu Al Al Cu In Zr N Zr In Zr N Zr In Zr N Zr In Zr N Zr In Zr N Zr In Zr N Zr In Zr N Zr In Zr N Zr In Zr N Zr In Zr N Zr In Zr N Zr In Zr N Zr In Zr N Zr In Zr N Zr In Zr N Zr In Zr N Zr In Zr N Zr In Zr N Zr In Zr N Zr In Zr N Zr In Zr N Zr In Zr N Zr In Zr N Zr In Zr N Zr", "substrate_atoms": 100, "positions_from_the_learned_potential_A": [[6.16, 2.55, 7.15], [1.83, 1.19, 7.53], [1.25, 7.32, 7.84], [1.92, 3.66, 7.69], [3.18, 5.83, 7.98], [3.72, 8.31, 7.89], [3.99, 2.22, 8.24], [5.21, 4.44, 8.25], [6.1, 0.8, 8.8], [5.33, 6.84, 8.83], [1.03, 5.38, 9.31], [3.11, 4.06, 9.89], [2.36, 1.54, 9.98], [3.08, 6.56, 10.31], [4.45, 0.14, 10.46], [4.91, 2.66, 10.55], [5.3, 5.14, 10.77], [0.38, 7.27, 10.86], [1.14, 3.75, 11.26], [0.33, 1.23, 11.33], [2.39, 8.36, 11.88], [4.42, 6.97, 12.4], [3.64, 4.46, 12.43], [4.41, 0.92, 12.82], [5.76, 3.05, 12.94], [6.2, 5.56, 13.1], [0.32, 8.07, 13.27], [1.67, 1.66, 13.39], [2.45, 6.69, 13.81], [1.67, 4.15, 13.84], [3.71, 2.78, 14.33], [5.77, 1.37, 14.86], [4.98, 7.36, 14.96], [5.77, 3.8, 15.4], [0.83, 5.96, 15.49], [1.11, 8.47, 15.83], [1.62, 2.42, 15.82], [3.0, 4.52, 15.98], [3.75, 1.04, 16.13], [3.01, 7.05, 16.32], [5.12, 5.65, 16.84], [0.76, 4.32, 17.66], [6.28, 1.47, 17.46], [0.99, 6.73, 18.07], [2.09, 0.35, 17.76], [2.35, 2.74, 18.24], [3.16, 5.43, 18.28], [4.67, 7.58, 18.21], [4.84, 3.61, 18.28], [4.25, 1.22, 18.57], [6.17, 11.09, 7.15], [1.84, 9.72, 7.53], [1.26, 15.85, 7.84], [1.93, 12.19, 7.69], [3.19, 14.36, 7.98], [3.73, 16.85, 7.89], [4.0, 10.75, 8.24], [5.22, 12.97, 8.25], [6.11, 9.34, 8.8], [5.34, 15.38, 8.83], [1.04, 13.91, 9.31], [3.12, 12.6, 9.89], [2.37, 10.07, 9.98], [3.09, 15.1, 10.31], [4.46, 8.67, 10.46], [4.92, 11.2, 10.55], [5.31, 13.67, 10.77], [0.39, 15.81, 10.86], [1.15, 12.28, 11.26], [0.34, 9.76, 11.33], [2.4, 16.9, 11.88], [4.43, 15.51, 12.4], [3.65, 12.99, 12.43], [4.42, 9.46, 12.82], [5.78, 11.58, 12.94], [6.21, 14.09, 13.1], [0.33, 16.6, 13.27], [1.68, 10.19, 13.39], [2.44, 15.18, 13.71], [1.65, 12.66, 13.8], [3.69, 11.27, 14.35], [5.75, 9.87, 14.85], [4.95, 15.94, 14.88], [5.7, 12.34, 15.36], [0.81, 14.52, 15.41], [1.2, 16.98, 15.56], [1.54, 10.95, 15.82], [3.0, 13.12, 15.84], [3.73, 9.56, 16.19], [2.97, 15.57, 16.18], [5.03, 14.32, 16.7], [0.72, 12.88, 17.34], [0.21, 10.39, 18.03], [0.59, 15.5, 18.01], [2.17, 8.91, 18.1], [2.63, 11.51, 17.96], [2.64, 13.99, 18.2], [4.09, 15.88, 18.35], [4.91, 12.65, 18.42], [4.28, 9.95, 18.59], [2.03, 13.0, 33.17], [3.6, 13.96, 30.64], [2.03, 14.91, 29.39], [2.02, 13.01, 28.09], [3.6, 13.99, 25.6], [2.03, 13.01, 23.13], [2.05, 14.91, 21.82], [3.66, 13.93, 20.67], [0.45, 10.16, 33.17], [2.02, 11.11, 30.64], [0.45, 12.07, 29.39], [0.44, 10.17, 28.09], [2.02, 11.15, 25.6], [0.42, 10.14, 23.15], [0.47, 12.06, 21.87], [2.0, 11.02, 20.64], [5.18, 13.0, 33.17], [0.45, 13.96, 30.64], [5.18, 14.91, 29.39], [5.18, 13.01, 28.09], [0.45, 13.99, 25.6], [5.21, 13.01, 23.15], [5.25, 14.88, 21.85], [0.48, 13.91, 20.48], [3.6, 10.16, 33.17], [5.17, 11.11, 30.64], [3.6, 12.07, 29.39], [3.6, 10.17, 28.09], [5.17, 11.15, 25.6], [3.57, 10.15, 23.17], [3.58, 12.02, 21.91], [5.17, 11.12, 20.71], [2.02, 7.31, 33.17], [3.6, 8.27, 30.64], [2.02, 9.22, 29.39], [2.02, 7.32, 28.09], [3.59, 8.3, 25.6], [1.96, 7.31, 23.11], [1.95, 9.19, 21.87], [3.51, 8.23, 20.66], [0.44, 4.47, 33.17], [2.02, 5.42, 30.64], [0.44, 6.38, 29.39], [0.44, 4.48, 28.09], [2.01, 5.46, 25.6], [0.42, 4.47, 23.11], [0.4, 6.38, 21.82], [1.95, 5.37, 20.59], [5.17, 7.31, 33.17], [0.44, 8.27, 30.64], [5.17, 9.22, 29.39], [5.17, 7.32, 28.09], [0.44, 8.3, 25.6], [5.14, 7.29, 23.11], [5.12, 9.17, 21.89], [0.33, 8.31, 20.45], [3.6, 4.47, 33.17], [5.17, 5.42, 30.64], [3.59, 6.38, 29.39], [3.59, 4.48, 28.09], [5.16, 5.46, 25.6], [3.58, 4.49, 23.13], [3.56, 6.33, 21.83], [5.17, 5.49, 20.43], [2.02, 1.62, 33.17], [3.59, 2.58, 30.64], [2.01, 3.53, 29.39], [2.01, 1.63, 28.09], [3.59, 2.61, 25.6], [2.02, 1.62, 23.11], [1.98, 3.52, 21.87], [3.6, 2.61, 20.72], [0.46, 15.85, 33.17], [2.03, 16.8, 30.64], [0.43, 0.69, 29.39], [0.45, 15.86, 28.09], [2.03, 16.84, 25.6], [0.51, 15.85, 23.1], [0.52, 0.7, 21.79], [2.13, 16.75, 20.47], [5.17, 1.62, 33.17], [0.44, 2.58, 30.64], [5.16, 3.53, 29.39], [5.16, 1.63, 28.09], [0.43, 2.61, 25.6], [5.2, 1.61, 23.12], [5.19, 3.55, 21.88], [0.39, 2.6, 20.45], [3.61, 15.85, 33.17], [5.18, 16.8, 30.64], [3.59, 0.69, 29.39], [3.6, 15.86, 28.09], [5.18, 16.84, 25.6], [3.64, 15.86, 23.12], [3.63, 0.65, 21.85], [5.29, 16.78, 20.63]], "relaxed_positions_A": [[6.16, 2.55, 7.15], [1.83, 1.19, 7.53], [1.25, 7.32, 7.84], [1.92, 3.66, 7.69], [3.18, 5.83, 7.98], [3.72, 8.31, 7.89], [3.99, 2.22, 8.24], [5.21, 4.44, 8.25], [6.1, 0.8, 8.8], [5.33, 6.84, 8.83], [1.03, 5.38, 9.31], [3.11, 4.06, 9.89], [2.36, 1.54, 9.98], [3.08, 6.56, 10.31], [4.45, 0.14, 10.46], [4.91, 2.66, 10.55], [5.3, 5.14, 10.77], [0.38, 7.27, 10.86], [1.14, 3.75, 11.26], [0.33, 1.23, 11.33], [2.39, 8.36, 11.88], [4.42, 6.97, 12.4], [3.64, 4.46, 12.43], [4.41, 0.92, 12.82], [5.76, 3.05, 12.94], [6.2, 5.56, 13.1], [0.32, 8.07, 13.27], [1.67, 1.66, 13.39], [2.44, 6.67, 13.81], [1.67, 4.14, 13.84], [3.71, 2.77, 14.33], [5.76, 1.36, 14.87], [4.96, 7.34, 14.95], [5.78, 3.79, 15.41], [0.81, 5.95, 15.52], [1.13, 8.47, 15.85], [1.63, 2.4, 15.83], [2.99, 4.51, 15.99], [3.77, 1.04, 16.18], [2.99, 7.03, 16.33], [5.1, 5.65, 16.85], [0.77, 4.3, 17.66], [6.3, 1.46, 17.52], [0.92, 6.69, 18.12], [2.11, 0.3, 17.78], [2.35, 2.72, 18.29], [3.13, 5.38, 18.32], [4.57, 7.54, 18.29], [4.87, 3.61, 18.35], [4.26, 1.23, 18.63], [6.17, 11.09, 7.15], [1.84, 9.72, 7.53], [1.26, 15.85, 7.84], [1.93, 12.19, 7.69], [3.19, 14.36, 7.98], [3.73, 16.85, 7.89], [4.0, 10.75, 8.24], [5.22, 12.97, 8.25], [6.11, 9.34, 8.8], [5.34, 15.38, 8.83], [1.04, 13.91, 9.31], [3.12, 12.6, 9.89], [2.37, 10.07, 9.98], [3.09, 15.1, 10.31], [4.46, 8.67, 10.46], [4.92, 11.2, 10.55], [5.31, 13.67, 10.77], [0.39, 15.81, 10.86], [1.15, 12.28, 11.26], [0.34, 9.76, 11.33], [2.4, 16.9, 11.88], [4.43, 15.51, 12.4], [3.65, 12.99, 12.43], [4.42, 9.46, 12.82], [5.78, 11.58, 12.94], [6.21, 14.09, 13.1], [0.33, 16.6, 13.27], [1.68, 10.19, 13.39], [2.44, 15.16, 13.74], [1.66, 12.66, 13.79], [3.68, 11.27, 14.37], [5.73, 9.85, 14.86], [4.94, 15.92, 14.89], [5.68, 12.34, 15.37], [0.78, 14.5, 15.45], [1.19, 16.96, 15.58], [1.49, 10.95, 15.77], [2.96, 13.12, 15.85], [3.73, 9.51, 16.23], [2.96, 15.55, 16.23], [4.99, 14.27, 16.73], [0.67, 12.84, 17.43], [0.19, 10.34, 18.08], [0.58, 15.49, 18.05], [2.15, 8.82, 18.22], [2.6, 11.41, 17.86], [2.6, 13.89, 18.32], [4.09, 15.83, 18.41], [4.83, 12.63, 18.51], [4.25, 9.95, 18.66], [2.05, 13.07, 33.29], [3.62, 14.03, 30.75], [2.05, 14.98, 29.5], [2.05, 13.08, 28.21], [3.62, 14.06, 25.71], [2.06, 13.08, 23.22], [2.07, 14.98, 21.92], [3.68, 14.01, 20.79], [0.47, 10.23, 33.29], [2.04, 11.18, 30.75], [0.47, 12.13, 29.5], [0.47, 10.24, 28.21], [2.04, 11.22, 25.71], [0.47, 10.22, 23.23], [0.51, 12.13, 21.96], [2.06, 11.12, 20.58], [5.2, 13.07, 33.29], [0.47, 14.03, 30.75], [5.2, 14.98, 29.5], [5.2, 13.08, 28.21], [0.47, 14.06, 25.71], [5.23, 13.09, 23.25], [5.27, 14.96, 21.95], [0.5, 13.98, 20.57], [3.62, 10.23, 33.29], [5.2, 11.18, 30.75], [3.62, 12.13, 29.5], [3.62, 10.24, 28.21], [5.19, 11.22, 25.71], [3.59, 10.23, 23.24], [3.62, 12.09, 21.99], [5.22, 11.16, 20.81], [2.04, 7.38, 33.29], [3.62, 8.34, 30.75], [2.04, 9.29, 29.5], [2.04, 7.39, 28.21], [3.61, 8.37, 25.71], [1.99, 7.39, 23.21], [1.98, 9.28, 21.95], [3.54, 8.32, 20.77], [0.47, 4.54, 33.29], [2.04, 5.49, 30.75], [0.46, 6.44, 29.5], [0.46, 4.55, 28.21], [2.04, 5.53, 25.71], [0.44, 4.54, 23.19], [0.42, 6.45, 21.93], [1.97, 5.46, 20.67], [5.2, 7.38, 33.29], [0.47, 8.34, 30.75], [5.19, 9.29, 29.5], [5.19, 7.39, 28.21], [0.46, 8.37, 25.71], [5.17, 7.36, 23.2], [5.16, 9.24, 22.0], [0.36, 8.36, 20.53], [3.62, 4.54, 33.29], [5.19, 5.49, 30.75], [3.61, 6.44, 29.5], [3.61, 4.55, 28.21], [5.19, 5.53, 25.71], [3.59, 4.56, 23.21], [3.58, 6.4, 21.93], [5.17, 5.53, 20.52], [2.04, 1.69, 33.29], [3.61, 2.65, 30.75], [2.03, 3.6, 29.5], [2.03, 1.7, 28.21], [3.61, 2.68, 25.71], [2.03, 1.69, 23.2], [1.99, 3.6, 21.96], [3.61, 2.67, 20.79], [0.48, 15.92, 33.29], [2.05, 16.87, 30.75], [0.46, 0.75, 29.5], [0.47, 15.93, 28.21], [2.05, 16.91, 25.71], [0.52, 15.93, 23.19], [0.52, 0.76, 21.88], [2.15, 16.84, 20.53], [5.19, 1.69, 33.29], [0.46, 2.65, 30.75], [5.19, 3.6, 29.5], [5.18, 1.7, 28.21], [0.46, 2.68, 25.71], [5.22, 1.69, 23.21], [5.19, 3.61, 21.98], [0.41, 2.66, 20.56], [3.63, 15.92, 33.29], [5.2, 16.87, 30.75], [3.61, 0.75, 29.5], [3.62, 15.93, 28.21], [5.2, 16.91, 25.71], [3.65, 15.94, 23.21], [3.64, 0.73, 21.95], [5.3, 16.85, 20.69]], "largest_force_eV_per_A": 0.049}, "run_times": ["structure search with the learned potential PET-MAD and D3 (196 atoms): 443 s on 16 vCPUs (Intel Xeon).", "r²SCAN+rVV10 relaxation of a slab in our DFT code, 8 runs (96 to 196 atoms): 125 to 1,170 s each on 16 vCPUs (AMD EPYC).", "r²SCAN+rVV10 single point of a slab in our DFT code, 3 runs (196 atoms): 257 to 398 s each on 60 vCPUs (Intel Xeon).", "r²SCAN+rVV10 single point of a slab in our DFT code, 5 runs (96 to 100 atoms): 90 to 110 s each on 16 vCPUs (AMD EPYC, Intel Xeon)."]}